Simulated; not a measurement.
{"film": "amorphous In–Mg oxide (In:Mg = 5:1)", "defect": "one H in an oxygen vacancy", "series": "Single H atoms in oxygen vacancies in amorphous In–Mg oxide (In:Mg = 5:1), from site to site", "method": "Plane-wave PAW DFT in our DFT code, at the one k-point (¼, ¼, ¼) and at the film's own fixed lattice. r²SCAN found the structures, with the middle of a smooth cutoff at 330 eV in the searches and then at 540 eV. HSE06, DD-PBE0 and HISS are single points at those structures, at 510 eV. DD-PBE0 has 1/ε∞ = 0.254 of exact exchange, by the film's calculated ε∞, and HISS is a double range-separated hybrid. An even number of electrons was relaxed without spin, and then tested for a lower magnetic state in r²SCAN, but in the hybrids only at saddles with a narrow gap. \"HSE06, relaxed\" is no single point, but has each structure converged again in HSE06. At each charge DFT relaxed starting structures about the site, and for a full shell that stayed there a learned potential proposed more. The lowest form at the site was taken, which needn't be the lowest in the cell. Where hops were searched, it then settled, step by step, into any lower minimum that it reaches with its electrons kept, either over less than 0.2 eV or, if that minimum is no hop away, by a way no higher than its lowest hop. Values are for the settled form unless they say otherwise. Only forms with the H on metal were searched, and a hydroxyl beside trapped electrons may lie lower, as one did by 1.1 eV in r²SCAN in a cell of amorphous SnO₂. Further electrons count as the defect's if a metal within 4.2 Å of the H has a good share of them, so their trap may be a new bond beside it. Some starts at −1 moved metals, an O or the H by 1 to 3 Å to make room for one, and how fast such a form arises is unknown. The learned potential followed up only the first round of those starts, and only where that gave a new or lower form. A formation energy has the Fermi level at the conduction edge, counts O from ½O₂ and H from ½H₂ at rest, and has Kumagai and Oba's correction for a charge's images. A level (q/q′) is the Fermi level at which those charges tie. Levels are counted from the same method's conduction edge in the perfect cell, with its atoms at rest, so a negative one is in the gap and a positive one in the band. That edge is at Γ, from a 2×2×2 mesh. Electrons that spread over more than a quarter of the atoms are the band's, and give no value. Atoms' shares and charges, lengths and harmonic wavenumbers are r²SCAN's. A free energy adds the ideal gas and three modes for each atom that comes or goes, and no other change in the film's vibrations or edges. To see whether the glass itself had relaxed, each full shell's form was undone, with any missing O put back in the best of up to 25 holes. A form one hop away wasn't, and may include such a gain. It's the end of one of the lowest few hops, and others may end lower. A metal counts as bonded to O and to H within 2.65 and 2.45 Å for In and 2.65 and 2.45 Å for Mg. A bond to O is broken or made if it passes that by 0.15 Å on both sides. Coordinates are in Å from the O, the vacant site, the H or the middle of two H.", "film's_making": "The film is modelled by 6 cubic and periodic cells of 145 atoms, with no surface and no hydrogen of their own. They're fully oxidised (In at +3, Mg at +2), so no cation dopes them, and they have no carriers. A learned potential cooled each from a melt, at 30 K/ps from 1,900 to 700 K, at no pressure. Its cations began mixed at random, and cells so small can't show whether they would separate. 2 more of this film's cells were dropped for beginning to crystallise. r²SCAN relaxed the cells to zero pressure, though a cube keeps a shear stress, mostly of 1 to 2 GPa, and aged them: it put a vacancy (neutral, and +2) or a proton at each O, or a hydride beside each metal atom, relaxed, undid that and relaxed again, and kept forms that were over 0.04 eV lower with no O–O or metal–metal bond. A wider search can still find lower ones. A sputtered or ALD film isn't made so, and its structure may differ.", "known_errors": "A random sample of defects was repeated, across some tens of amorphous oxides of In or Sn with various other cations. At the same structures, 34 r²SCAN levels differed in VASP by 0.03 eV, and 70 formation energies by 0.05 (root mean squares; 2 and 4% of the gap). From each method's conduction edge, 136 levels lay on average 0.53 eV higher in r²SCAN than in the RPA with G₀W₀'s edge, and 0.38 higher in HSE06 (20 and 14% of G₀W₀'s gap). DD-PBE0's and HISS's differed from the RPA's by 2 and 4% of it (root mean squares), though their gaps are 19 and 23% wider. None of those was a one-electron level, or that of a hydroxyl's own search. The following tests are of the same methods in amorphous In–Ga–Zn oxides, and not in this film. At 34 sites r²SCAN's search was repeated with twice the effort and another seed. Of their 60 forms, 49 kept their energy within 0.05 eV. Seven came out lower, by up to 0.4 eV (about 30% of r²SCAN's gap), and four higher, by up to 0.75. Forms in five compositions were relaxed again in cells eight times as large, in r²SCAN at the lower cutoff and with no new search. Some bare vacancies then gave their electrons to the band, and fell by 0.4 to 1.5 eV (30% of r²SCAN's gap or more), so the small cell can hold forms that a film wouldn't. They were all three neutral ones whose filled level lay within 0.3 eV of the conduction edge, three of 13 from there to 0.7, and seven of nine at +1 within 0.6, but none of 13 deeper forms. With electrons kept at the defect, 39 levels moved by 0.05 eV (root mean square; 4% of that gap), and 81 formation energies by 0.06, but 20 others, in which more than five atoms move over 0.5 Å, by 0.18 (15%). Those tests were made before starts that rearrange the film were added at −1. With about twice the starts, that form's energy then stayed within 0.05 eV at 11 of 16 sites, fell at two, by up to 0.7 eV (about half of r²SCAN's gap), and rose at three, by up to 0.5. In cells eight times as large, 20 forms with two electrons trapped beside one H were relaxed again too. Five of the nine whose filled level lay over r²SCAN's conduction edge or within 0.3 eV of it gave them to the band, but none of 11 deeper ones. With their electrons kept, their levels moved by 0.05 eV (root mean square; 3% of r²SCAN's gap).", "lab_check": "Nothing that this method gives for defects in this film has been checked against measurements. Against six measured amorphous oxides with Sn or Mg, HSE06's gaps were on average 31% too narrow, and HISS's and DD-PBE0's 12 and 15% off (root mean squares). What follows is of the same method in oxides of In, Ga and Zn alone. We found no measured thermodynamic level or formation energy of this defect in an amorphous film, so those and their trends with composition are unchecked. In crystalline ZnO, r²SCAN makes H on an O site a shallow donor, as is observed. Five of hydrogen's harmonic wavenumbers in crystalline ZnO and In₂O₃ were 5.3% from measured ones in r²SCAN (root mean square, with the stretches' anharmonicity taken out), which just misses our bar of 5%. This defect's two were 8% low and 5% high. HSE06's gap of amorphous InGaZnO₄ is 21% under measured ones, and DD-PBE0's and HISS's are 8 to 9% over.", "cell": {"atoms": "In50 Mg10 O85", "side_Å": 12.41, "film's_density_g/cm³": 6.47}, "site": "cell 1, site 107 (In2Mg2), an O that was chosen at random, apart from its cell's others", "that_O_in_the_perfect_film": {"its_metals_(and_how_many_O_each_has)": "Mg at 2.12 Å (5 O), In at 2.14 Å (5 O), Mg at 2.15 Å (5 O), In at 2.18 Å (6 O)", "Bader_charge_e": -1.43, "electron's_potential_energy_over_the_mean_at_O_eV": 0.38, "atoms_within_3.5_Å_xyz": "O 0.00 0.00 0.00; Mg 0.39 1.82 1.02; In -1.98 -0.80 -0.08; Mg 1.60 -1.12 0.90; In 1.14 0.25 -1.84; O 1.68 2.01 -0.69; O 2.38 -1.23 -0.86; O 0.77 -1.09 2.73; O -2.85 0.95 0.64; O -1.39 -2.35 -1.43; O -0.75 1.47 2.75; O -1.95 -2.21 1.61; O -0.57 3.33 0.08"}, "cell's_gap_eV": {"r²SCAN": 1.15, "HSE06": 2.13, "DD-PBE0": 2.86, "HISS": 3.06, "HSE06, relaxed": 2.2}, "calculated_static_permittivity_in_the_correction": 14.6, "charges": [{"charge": "+1", "starting_structures": "27", "hydrogen_is": "H on metal", "hydrogen": [{"nearest_O_Å": 2.718, "its_metals": "In at 1.87 Å (5 O), In at 1.93 Å (5 O)", "Bader_charge_e": -0.47}], "from_the_chosen_site_Å": 1.41, "film's_change": {"furthest_move": "O by 1.38 Å", "move_over_0.5_Å": "5 O and 4 In", "bonds_broken": "5 In–O", "bonds_made": "7 In–O"}, "atoms_within_3.5_Å_xyz": "H 0.00 0.00 0.00; In 1.70 -0.15 -0.76; In -1.55 -0.99 0.58; O 0.87 1.53 -2.07; O 2.21 1.45 0.70; O -2.20 0.60 1.79; O -0.42 -1.96 2.09; O -1.17 -2.49 -0.94; O -2.55 -0.13 -1.39; In -1.33 1.31 -2.36; O 1.40 -1.59 -2.30; Mg 1.10 1.71 2.43; In 0.92 3.06 -0.57; O 2.84 -1.55 0.42; O -1.55 2.73 -0.93; O 0.06 2.99 1.35", "H's_wavenumbers_cm⁻¹": [1581, 762, 590], "formation_energy_eV": {"r²SCAN": 2.76, "HSE06": 2.81, "DD-PBE0": 3.13, "HISS": 3.43, "HSE06, relaxed": 2.85}, "of_which_the_images'_correction_in_r²SCAN_eV": 0.09, "a_lower_form_one_hop_away": {"hop": "from H on metal to a hydroxyl", "barrier_in_r²SCAN_eV": 1.28, "formation_energy_eV": {"r²SCAN": 2.72, "HSE06": 2.55, "DD-PBE0": 2.88, "HISS": 3.18, "HSE06, relaxed": 2.58}}, "to_add_for_a_free_energy_eV": {"note": "Those two gases can't be in equilibrium together. In H₂, water sets a far lower potential for O, which wasn't calculated."}}, {"charge": "0", "starting_structures": "7, of which 5 gave electrons to the conduction band", "hydrogen_is": "H on metal", "hydrogen": [{"nearest_O_Å": 2.488, "its_metals": "In at 1.95 Å (4 O), Mg at 2.13 Å (4 O), Mg at 2.44 Å (4 O)", "Bader_charge_e": -0.59}], "trapped_electrons": {"of_the_highest_filled_level": "In with 5 O has 17% (and gains 0.35 e), In with 5 O has 8% (and gains 0.17 e), In with 4 O has 8% (and gains 0.27 e)", "closest_of_those_metals": "In–In at 3.13 Å, against 3.09 in the perfect film"}, "from_the_chosen_site_Å": 0.68, "film's_change": {"furthest_move": "O by 2.77 Å", "move_over_0.5_Å": "2 O", "bonds_broken": "2 In–O", "bonds_made": "2 In–O"}, "trapped_electrons'_Kohn–Sham_level_eV": {"r²SCAN": 0.0, "HSE06": -0.38, "DD-PBE0": -1.04, "HISS": -0.82, "HSE06, relaxed": -0.36}, "formation_energy_eV": {"r²SCAN": 5.39, "HSE06": 5.35, "DD-PBE0": 5.38, "HISS": 5.9, "HSE06, relaxed": 5.33}}, {"charge": "−1", "starting_structures": "95, of which 71 gave electrons to the conduction band and 4 trapped their charge elsewhere in the film", "hydrogen_is": "H on metal", "hydrogen": [{"nearest_O_Å": 2.682, "its_metals": "In at 1.80 Å (5 O)", "Bader_charge_e": -0.46}], "trapped_electrons": {"of_the_highest_filled_level": "In with 4 O has 20% (and gains 0.63 e), In with 4 O has 13% (and gains 0.46 e)", "closest_of_those_metals": "In–In at 3.01 Å, against 3.57 in the perfect film"}, "from_the_chosen_site_Å": 1.02, "film's_change": {"furthest_move": "O by 1.97 Å", "move_over_0.5_Å": "1 O and 1 In", "bonds_broken": "1 In–O", "bonds_made": "2 In–O"}, "atoms_within_3.5_Å_xyz": "H 0.00 0.00 0.00; In 1.50 -0.03 -0.99; In -1.97 -1.37 1.19; O 2.05 1.70 0.33; O -0.94 -2.56 -0.45; O -2.42 0.66 1.53; Mg 0.93 1.92 2.06; O 0.73 1.69 -2.45; O 2.77 -1.48 0.05; O 1.21 -1.45 -2.55; O -0.13 3.18 0.99; O -2.74 0.00 -1.97; In 0.78 3.17 -0.92; In -1.47 1.47 -2.74; Mg 2.44 -1.56 1.92", "H's_wavenumbers_cm⁻¹": [1487, 659, 429], "trapped_electrons'_Kohn–Sham_level_eV": {"r²SCAN": -0.14, "HSE06": -0.62, "DD-PBE0": -1.29, "HISS": -1.08, "HSE06, relaxed": -0.71}, "formation_energy_eV": {"r²SCAN": 5.08, "HSE06": 4.68, "DD-PBE0": 4.37, "HISS": 4.67, "HSE06, relaxed": 4.64}, "of_which_the_images'_correction_in_r²SCAN_eV": 0.07, "to_add_for_a_free_energy_eV": {"for its H, against 0.05 bar of H₂": {"100 °C": 0.27}, "note": "Those two gases can't be in equilibrium together. In H₂, water sets a far lower potential for O, which wasn't calculated."}}], "level_(+1/−1)_from_the_conduction_edge_eV": {"r²SCAN": 1.16, "HSE06": 0.94, "DD-PBE0": 0.62, "HISS": 0.62, "HSE06, relaxed": 0.9}, "that_level_with_the_lower_forms_one_hop_away_eV": {"r²SCAN": 1.18, "HSE06": 1.07, "DD-PBE0": 0.75, "HISS": 0.75, "HSE06, relaxed": 1.03}, "stable_charge_at_the_conduction_edge,_before_any_hop": {"r²SCAN": "+1", "HSE06": "+1", "DD-PBE0": "+1", "HISS": "+1", "HSE06, relaxed": "+1"}, "those_methods_agree_on_it": true, "formation_energy_of_this_site's_vacancy_with_no_H,_before_any_settling_elsewhere,_by_charge_eV": {"+2": {"r²SCAN": 2.99, "HSE06": 3.08, "DD-PBE0": 3.73, "HISS": 4.13, "HSE06, relaxed": 3.16}, "0": {"r²SCAN": 3.79, "HSE06": 3.57, "DD-PBE0": 3.59, "HISS": 3.98, "HSE06, relaxed": 3.55}}, "energy_of_filling_it_from_H₂,_for_each_H,_with_electrons_at_the_conduction_edge_eV": {"from charge 0 to +1": {"r²SCAN": -1.03, "HSE06": -0.76, "DD-PBE0": -0.46, "HISS": -0.55, "HSE06, relaxed": -0.7}, "from charge +2 to +1": {"r²SCAN": -0.23, "HSE06": -0.27, "DD-PBE0": -0.6, "HISS": -0.7, "HSE06, relaxed": -0.31}}, "repeats": [{"method": "r²SCAN in VASP 6.6.1, with its usual PAW potentials (In_d, Mg_pv, O and H), at 600 eV and at the same k-point and structures. Where a filled level lies within 0.5 eV of the conduction edge, the lower of a singlet and a triplet is taken. A charged cell's PBEsol start warns of BRMIX, as it begins from neutral atoms. The gases, the alignment, the gap and the edge are VASP's own, the last two from a run at Γ alone.", "cell's_gap_eV": 1.12, "formation_energy_by_charge_eV": {"+1": 2.8, "−1": 5.14}, "level_(+1/−1)_from_the_conduction_edge_eV": 1.17}], "notes": ["At charge 0, in r²SCAN, HSE06 and relaxed HSE06, the highest filled level lies over the conduction edge or within 0.6 eV of it, so in a larger cell the band may take its electrons.", "At charge −1, in r²SCAN, the highest filled level lies over the conduction edge or within 0.3 eV of it, so in a larger cell the band may take its electrons.", "At charge −1, a start whose charge was trapped further off, and so doesn't count as this defect's, lay 0.2 eV lower in the search."], "note_on_the_runs": "A run of rough relaxations has up to four, with the time of all and the steps of the longest.", "run_times": ["rough r²SCAN relaxations of a search, in our DFT code, 57 runs (145 atoms): 97 to 1,898 s each on 4 vCPUs (AMD EPYC, AMD EPYC 9755, Intel Xeon).", "relaxations with a learned potential, and not DFT, 2 runs (145 atoms): 5 to 6 s each on one shared H100.", "r²SCAN relaxation and single point, in our DFT code, 5 runs (145 atoms): 173 to 364 s each on 8 vCPUs (AMD EPYC, AMD EPYC 9755).", "single points in HSE06, DD-PBE0, HISS, with the search for lower states, in our DFT code, 5 runs (145 atoms): 35 to 129 s each on one H100.", "HSE06 relaxation and single point, in our DFT code, 5 runs (145 atoms): 19 to 80 s each on one H100.", "r²SCAN force constants by finite differences, in our DFT code, 3 runs (145 atoms): 135 to 211 s each on 8 vCPUs (AMD EPYC, Intel Xeon).", "the molecule O₂ in each method, in our DFT code (2 atoms): 59 s on one H200.", "the molecule H₂ in each method, in our DFT code (2 atoms): 42 s on one H200.", "single points in r²SCAN, HSE06, DD-PBE0, HISS, with the search for lower states, in our DFT code (145 atoms): 3,519 s on 32 vCPUs (Intel Xeon).", "single points in HSE06, with the search for lower states, in our DFT code (145 atoms): 489 s on 32 vCPUs (AMD EPYC)."]}